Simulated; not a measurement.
{"formula": "Mg2Pd5Al", "space_group": "Pbam", "property": "orbital make-up of the electronic states", "method": {"name": "r²SCAN, with Löwdin's projections of the states", "program": "our DFT code", "known_error": "In our tests on 61 crystals, our DFT code and VASP agreed within 0.05 eV on a centre and 1 point on a share nine times in ten, but another choice of orbitals often changes a share by 10 to 60% of itself, and typically moves a centre by 0.1 eV, or by 0.3 for an early metal's d and 0.7 for a metal's p."}, "notes": ["Our DFT code projects the states on free atoms' orbitals, made orthogonal by Löwdin's method, and our own script averages over energy, so counts and shares are approximate.", "A shell's centre is the mean energy of the middle 80% of its filled states, over all its element's atoms, and its marks are the means around their 10% and 90% points. Its count includes its share of the bonds, so a formally empty shell has one too.", "Energies are from the Fermi level, and states are counted down to −12 eV, or −17 for Al 3p. A shell may have gaps between its marks, so its centre is a mean and needn't be a level. Weight in a distant band can pull a mark far out, and the centre too.", "Densities of states are of both spins, and are converged to about 5%, except beside narrow peaks and in dips. Those at the Fermi level are averaged over about 0.1 eV, so beside a steep edge they take in its tail.", "The rest of the states lies in shells that aren't named, such as most elements' outer s, or in no orbital, as between the atoms. Most metals' empty p shells aren't projected on, so their neighbours' counts and shares take in part of that weight."], "structure": {"cell": {"a": 5.441, "b": 10.603, "c": 4.13}, "sites": [["Mg", "4g", 0.1677, 0.1401, 0], ["Pd", "2b", 0, 0, 0.5], ["Pd", "4g", 0.1795, 0.3942, 0], ["Pd", "4h", 0.0857, 0.7377, 0.5], ["Al", "2d", 0, 0.5, 0.5]], "relaxed_in": "r²SCAN", "starting_structure": "a calculated one from the Alexandria database"}, "values": {"filled_shells": {"Pd 4d": {"electrons_per_atom": 9.5, "centre_eV": -2.97, "lower_mark_eV": -4.6, "upper_mark_eV": -1.4}, "Al 3p": {"electrons_per_atom": 2.3, "centre_eV": -3.47, "lower_mark_eV": -5.7, "upper_mark_eV": -0.5}}, "states_at_the_fermi_level_per_eV_per_atom": 0.2, "mean_states_per_eV_per_atom_in_ranges_from_the_fermi_level": {"−1.5 to 0 eV": 0.63, "−0.3 to 0 eV": 0.25, "0 to 0.3 eV": 0.18, "0 to 1.5 eV": 0.26}, "shares_at_the_fermi_level_percent": {"Pd 4d": 38, "Al 3p": 23, "the rest": 39}, "states_at_the_fermi_level_per_eV_per_atom_of_its_element": {"Pd 4d": 0.12, "Al 3p": 0.38}}, "ground_state": {"method": "r²SCAN", "program": "our DFT code", "energy_above_hull_meV_per_atom": 0, "magnetic_order": "none"}, "notes_on_the_results": {"notes": ["Within 1.5 eV of the Fermi level the density of states, per eV and atom and averaged over about 0.1 eV, is highest (1.36) at the lower end of that range. Within 1.5 eV of the Fermi level it is lowest (0.17) at +0.35 eV."]}, "run_times": {"this_property": ["Our DFT code, r²SCAN single point with density of states (16 atoms, 252 k-points, 1,344-point k-mesh for the density of states): 55 s on 16 vCPUs (AMD EPYC)."]}}